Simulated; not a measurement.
{"material": "amorphous Zr₄₈Ta₂₉Al₁₈Si₅ oxide", "nominal_atomic_percent": {"Al": 5.89, "O": 67.27, "Si": 1.64, "Ta": 9.49, "Zr": 15.71}, "how_its_cells_were_made": "The learned potential PET-MAD-S 1.6 cooled 6 melts of about 102 atoms (starting temperature 4100 to 4500 K) at 90 to 99 K/ps, with its pressure corrected to DFT's, to 45% of their starting temperature, and then to 300 K in a few ps. VASP, in r²SCAN+rVV10 without spin, then relaxed each glass's atoms and volume at 0 K. Springs kept the hot anions from pairing. So fast a quench leaves more disorder than a real glass has, and the composition may really crystallise or unmix.", "cell": "Number 2 of 6. One cell's values scatter about the glass's.", "atoms_in_the_cell": {"Al": 6, "O": 70, "Si": 2, "Ta": 10, "Zr": 16}, "structure": {"method": "A learned potential's quench, last relaxed in r²SCAN+rVV10 by our DFT code.", "cubic_cell_side_angstrom": 11.119, "positions_angstrom": {"Al": [[9.67, 6.94, 2.42], [8.45, 10.25, 0.59], [1.05, 5.18, 1.51], [4.79, 7.46, 7.46], [0.9, 9.82, 9.27], [6.29, 0.93, 10.95]], "O": [[10.57, 3.46, 7.68], [1.83, 6.77, 1.26], [4.45, 8.28, 5.97], [7.04, 9.26, 0.0], [11.04, 5.91, 2.81], [9.15, 7.92, 3.83], [6.37, 1.79, 2.9], [3.49, 6.11, 3.72], [7.65, 10.38, 8.08], [3.29, 1.85, 10.12], [10.21, 0.08, 1.12], [9.19, 9.91, 10.09], [3.95, 4.88, 9.28], [8.1, 10.16, 2.3], [2.43, 5.22, 6.28], [3.68, 8.77, 3.1], [6.71, 9.85, 5.39], [3.99, 2.88, 1.56], [2.26, 4.19, 0.31], [1.84, 4.3, 3.02], [10.11, 6.2, 6.78], [8.1, 4.35, 7.57], [5.26, 0.15, 0.99], [1.12, 1.12, 6.57], [4.45, 5.53, 1.41], [2.75, 0.51, 1.3], [1.31, 9.66, 11.03], [8.08, 4.72, 5.13], [3.94, 8.68, 0.2], [0.65, 2.24, 1.79], [5.7, 8.33, 8.64], [6.52, 5.12, 10.82], [6.59, 4.4, 2.38], [0.01, 0.17, 8.87], [5.72, 3.56, 7.88], [5.37, 0.05, 9.66], [5.25, 0.62, 6.76], [8.81, 11.02, 4.81], [0.1, 8.42, 8.64], [3.53, 2.27, 4.15], [2.58, 10.22, 5.26], [1.03, 9.7, 3.11], [3.32, 1.98, 7.41], [5.78, 6.1, 6.88], [9.33, 0.9, 7.07], [0.83, 5.91, 9.0], [10.2, 8.34, 1.35], [0.13, 4.56, 5.09], [8.02, 0.83, 0.07], [5.85, 2.62, 10.45], [10.85, 4.28, 0.59], [6.35, 8.38, 3.47], [2.49, 10.66, 9.01], [9.52, 5.35, 9.53], [11.11, 9.94, 5.52], [8.24, 3.63, 0.46], [9.75, 2.6, 5.19], [7.32, 1.73, 8.58], [9.34, 2.88, 2.69], [0.7, 2.07, 10.45], [0.47, 1.21, 4.11], [1.75, 3.59, 8.63], [8.4, 6.15, 1.54], [7.08, 2.34, 5.63], [8.43, 7.6, 8.73], [1.37, 7.81, 4.91], [5.49, 4.15, 4.74], [9.47, 2.56, 9.81], [4.72, 11.07, 4.25], [3.22, 7.12, 8.13]], "Si": [[1.3, 9.4, 4.72], [7.45, 4.94, 1.09]], "Ta": [[10.59, 0.65, 5.63], [6.46, 4.47, 6.38], [9.72, 4.27, 6.29], [0.24, 9.75, 1.43], [10.16, 6.86, 8.5], [4.91, 9.15, 4.46], [8.0, 9.36, 3.92], [7.28, 8.97, 9.3], [2.49, 5.42, 8.13], [2.17, 2.27, 0.6]], "Zr": [[5.03, 1.72, 8.47], [4.2, 4.34, 3.2], [1.59, 5.92, 4.51], [7.54, 3.1, 3.79], [9.86, 2.32, 0.79], [3.6, 7.37, 1.66], [9.1, 0.54, 9.07], [0.02, 4.06, 9.66], [4.56, 4.23, 10.99], [4.56, 1.09, 2.61], [1.65, 1.51, 8.54], [7.33, 0.47, 6.35], [0.07, 3.07, 3.63], [3.39, 0.94, 5.66], [3.67, 10.5, 10.8], [7.65, 3.62, 9.47]]}}, "density": {"method": "The volume that VASP's r²SCAN+rVV10 gave after the learned potential's quench.", "known_error": "It was 4% from the measured density (root mean square) in 45 oxide glasses and dense films.", "g_per_cm3": 5.56}, "thermal_conductivity": {"method": "Calculated by the harmonic theory of Allen and Feldman, in r²SCAN+rVV10 without spin, by our plane-wave PAW DFT code. That relaxed the cell's atoms again at its volume, to 0.003 eV/Å, and found its force constants by perturbation theory, at 500 eV and Γ. They were interpolated to 4×4×4 wavevectors, with the long-ranged forces of the Born charges. A mode's diffusivity sums its couplings to the others by the heat flux, and we gave that sum's delta function a Gaussian's standard deviation of 1.1 meV, which is four spacings of the lower half of the modes. The modes have Bose–Einstein statistics, and the structure is frozen at every temperature. Anharmonicity, the long free paths of sound waves, any electrons' heat and a film's interfaces are left out.", "known_error": "It usually reads low, and it failed its check on films. For about 55 bulk oxide glasses at room temperature, it gave a median 0.8 of the measured value, and 0.65 to 1.1 for eight in ten. About a quarter of those were measured as diffusivities, which we multiplied by our own heat capacities. For 19 oxide and nitride films the median was 0.8 too, but that range was 0.5 to 1.6, and it predicted the changes between one laboratory's films no better than assuming none. In–Zn and In–Ga–Zn oxides read 0.45 to 0.75, and no oxide of Hf or Zr could be checked. Other temperatures are nearly unchecked, and the cold values can be much lower still, as Si₃N₄'s was at 100 K.", "at_300_k_w_per_m_k": 0.784, "along_x_y_and_z_at_300_k_w_per_m_k": [0.86, 0.671, 0.821], "by_temperature_w_per_m_k": {"100 K": 0.387, "150 K": 0.535, "200 K": 0.645, "250 K": 0.725, "300 K": 0.784, "400 K": 0.861, "500 K": 0.905, "600 K": 0.932}}, "dielectric_response": {"method": "Perturbation theory in r²SCAN+rVV10 by our DFT code, on a shifted 2×2×2 mesh, with the ions' part from the harmonic modes at Γ. One soft mode can dominate that part in a cell.", "known_error": "These weren't themselves checked against measurements. In 356 oxide cells both constants were a median 2% above those of a method in VASP, whose static constant erred by about 25% against measured oxides. That one was 1.6 to 1.8 times too high for five of nine films with much La or Zr, and only 0.4 to 0.6 of the four highest measured constants, those of Nb₂O₅, SrTa₂O₆, LaLuO₃ and a bismuth borate.", "electronic_dielectric_constant": 3.92, "static_dielectric_constant": 14.3, "mean_born_charges_e": {"Al": 3.18, "O": -2.29, "Si": 3.98, "Ta": 5.4, "Zr": 4.97}}, "run_times": ["r²SCAN+rVV10 relaxation, perturbation theory with a field and Allen–Feldman sums in our DFT code (104 atoms): 595 s on 16 vCPUs (AMD EPYC)."]}